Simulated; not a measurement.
{"material": "amorphous Sb₃₃Te₅₂Se₁₅", "family": "selector and phase-change alloys", "design": {"base": "Te", "second": "Sb", "second_percent": 33, "third": "Se", "third_percent": 15, "fourth": null, "fourth_percent": 0}, "nominal_atomic_percent": {"Sb": 33.0, "Se": 15.0, "Te": 52.0}, "method": "A learned potential (a NEP) cooled 6 melts of about 100 atoms (starting temperature 1200 K) at 0.7 to 6.3 K/ps, under 0.3 GPa, and another, PET-MAD, annealed them. r²SCAN+rVV10 then relaxed each glass's atoms and volume at 0 K. The melts were cooled under a load, which was chosen to bring six trial glasses near their measured densities. So fast a quench leaves more disorder than a real glass has, and the composition may really crystallise or unmix. The cells were relaxed in r²SCAN+rVV10 at one k-point, without spin, first by VASP and then more tightly by our DFT code, which moved a cell's atoms by up to 1.41 Å. The density, the neighbours, the spectrum and HSE06's levels are our DFT code's, of the cells as it left them. The moduli, the formation energy and any dielectric constant are VASP's, of the cells as VASP had left them. A cell counts as relaxed if no force is over 0.15 eV/Å. A learned potential proposes how the ions follow a strain or a field, and directions in which it slides are pinned. That can leave one cell's modulus a fifth too high. The moduli are Voigt's averages, an upper bound. Neighbours are counted within 0.4 Å of the sum of their covalent radii but not across four-membered rings, and their means are over the atoms. The mean bond length averages each kind of bond's median. The formation energy is from the elements' crystals and molecules, whose runs had their own cutoff and k-meshes, with no correction. The electrons' responses are plain r²SCAN's. The spectrum is our DFT code's, of independent electrons on a 2×2×2 mesh, with the empty bands raised by HSE06's shift. Tauc's line is fitted where α is 100,000 to 400,000 per cm. The index is at 1550 nm, from that spectrum alone. The index leaves out the defects' absorption, below the Tauc gap or under 0.25 eV in r²SCAN. From that cut up to the foot of the range of Tauc's fit, or to 0.2 eV above the cut if that is higher, ε₂ is capped by a curve of Tauc's form, (1 − cut/E)², which is scaled to meet the spectrum there, so that ε₂ falls to zero with no step. That shape is a choice. The index's standard error holds the cut and the cap still. A nearly gapless cell's index can be a fifth from the others'. The gap between a cell's HSE06 levels is left out where its gap at Γ in r²SCAN+rVV10 is under 0.25 eV, as such a cell may have a lower state with spin. In plain r²SCAN the mean gap of the cells whose HSE06 gaps are given is 0.72 eV at Γ, but 0.56 eV on the spectrum's mesh, so a gap at Γ can overstate a cell's band gap.", "check_against_measurements": {"summary": "Against measurements on chalcogenide films and glasses, this method's mean error, and its root-mean-square error in a change, were: density 3% low and 4% (32 cases, and 1 with no value); Young's modulus 14% low and 20% (32 cases); index 7% high and 11% (18 cases); dielectric constant κ 4% high and 24% (8 cases, and 2 with no value); Tauc gap 22% low and 29% (27 cases). Over amorphous materials of all sorts, they were 1% high and 2% for 50 bond lengths, and 1% high and 13% for 53 coordination numbers. Between like materials the Tauc gap did no better than predicting no change. There were too few cases to judge dielectric constant κ. No formation energy or thermal conductivity was compared. The check didn't have the cap on the spectrum, or our DFT code's relaxation, spectra and levels, so the errors with those are untested.", "properties": {"density": {"bar": "met", "least_change_taken_as_resolved": "10%"}, "Young's modulus": {"bar": "missed, with an error in a change of 20%, against a bar of 13% and 44% for predicting no change", "least_change_taken_as_resolved": "22%"}, "refractive index": {"bar": "missed, with an error in a change of 11%, against a bar of 3.5% and 22% for predicting no change", "least_change_taken_as_resolved": "13%"}, "mean bond length": {"bar": "missed, with an error in a change of 2.7% among films, against a bar of 2% and 22% for predicting no change", "least_change_taken_as_resolved": "4%"}, "mean coordination number": {"bar": "missed, with an error in a change of 13% (15% among films), against a bar of 10% and 69% for predicting no change", "least_change_taken_as_resolved": "17%"}}, "failed": {"Tauc gap, between like materials": "an error in a change of 29%, against a bar of 9% and 24% for predicting no change"}}, "density_g_per_cm3": {"mean": 5.714, "standard_error": 0.025, "cells": 6}, "youngs_modulus_gpa": null, "refractive_index": {"mean": 4.546, "standard_error": 0.113, "cells": 6}, "tauc_gap_ev": {"mean": 0.748, "standard_error": 0.06, "cells": 6}, "mean_coordination": {"mean": 2.59, "standard_error": 0.017, "cells": 6}, "mean_bond_length_angstrom": {"mean": 2.822, "standard_error": 0.005, "cells": 6}, "formation_energy_ev_per_atom": {"mean": -0.026, "standard_error": 0.002, "cells": 6}, "reuss_lower_bound_on_youngs_modulus_gpa": null, "neighbours": {"Sb": {"Se": {"number": 0.949, "median_distance_angstrom": 2.645}, "Te": {"number": 2.348, "median_distance_angstrom": 2.888}}, "Se": {"Sb": {"number": 2.089, "median_distance_angstrom": 2.645}, "Te": {"number": 0.089, "median_distance_angstrom": 2.601}}, "Te": {"Sb": {"number": 1.49, "median_distance_angstrom": 2.888}, "Se": {"number": 0.026, "median_distance_angstrom": 2.601}, "Te": {"number": 0.737, "median_distance_angstrom": 2.86}}}, "spectrum": {"note": "Near and below the gap it includes the defect states that so fast a quench leaves. There one cell's transition can dominate, and so coarse a mesh can exaggerate it.", "photon_energy_ev": [0.2, 0.7, 1.2, 1.7, 2.2, 2.7, 3.2, 3.7], "epsilon_2": [0.0, 1.763, 7.338, 15.293, 20.384, 21.125, 18.489, 14.66]}, "each_cells_hse06_gap_between_levels_at_gamma_ev": [1.036, 0.895, null, 1.041, 0.97, null], "hse06_shift_of_the_spectrum_ev": 0.278, "each_cells_refractive_index": [4.555, 4.376, 5.055, 4.324, 4.503, 4.423], "notes_on_the_results": {"why_null": "Values of youngs_modulus_gpa and reuss_lower_bound_on_youngs_modulus_gpa that aren't known to be sound are left out.", "remarks": ["5 of the 6 melts showed Bragg peaks at first, and ended amorphous only when cooled again, faster.", "Cell 1 gave no response to a field. As VASP had left it, its electrons didn't converge along every axis, and its response is left out.", "Cell 3 gave no response to a field. As VASP had left it, its gap in r²SCAN is under 0.25 eV, which is too narrow for a finite field.", "Cell 4 gave no response to a field. The electrons didn't reach self-consistency.", "HSE06's highest filled and lowest empty levels at Γ may be a defect's.", "HSE06's shift is how much further apart it puts the six levels on each side of the gap, on average, than r²SCAN does.", "Tauc's line is fitted to the cells' mean r²SCAN spectrum of independent electrons, raised by HSE06's shift, where α is 100,000 to 400,000 cm⁻¹.", "The cells that have a spectrum have a mean density of 5.714 g/cm³.", "These cells' mean spectrum absorbs at the index's wavelength (α is about 20,000 cm⁻¹, before any cap), so that figure is the real part.", "The index depends on the place and the shape of its cut. With a linear ramp from 0.2 eV below the cut to 0.2 eV above it, in place of the cap, it would be 4.564."]}, "run_times": ["melt and quench on a learned NEP in LAMMPS, and an anneal on PET-MAD-S 1.6, 6 runs (98 to 102 atoms): 712 to 937 s each on 4 vCPUs (Intel Xeon).", "r²SCAN+rVV10 relaxation in our DFT code, 6 runs (98 to 102 atoms): 104 to 556 s each on 8 vCPUs (AMD EPYC, Intel Xeon).", "r²SCAN optical spectrum and HSE06 levels in our DFT code, 6 runs (98 to 102 atoms): 127 to 241 s each on 16 vCPUs (AMD EPYC, Intel Xeon)."]}